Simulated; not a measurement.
{"formula": "Fe3IrPt2", "space_group": "P4/mmm", "property": "altermagnetism and spin splitting", "method": {"name": "r²SCAN", "program": "dft", "known_error": "Its classing of a given order agreed with a second analysis for all 137 antiferromagnets in our tests, so it is as sure as the calculated order and structure."}, "notes": ["The values leave out spin–orbit coupling.", "The remaining notes are on the crystal's structure and ground state.", "r²SCAN puts the magnetic metals Cr, Fe and Co too low in energy beside many of their compounds, so one that has been made can seem unstable, most of all where that element is among its competing phases.", "r²SCAN can give a metal moments that are too large, or that the real one lacks, and can choose the wrong order."], "structure": {"cell": {"a": 2.777, "c": 10.668}, "sites": [["Fe", "1a", 0, 0, 0], ["Fe", "2g", 0, 0, 0.3405], ["Ir", "1d", 0.5, 0.5, 0.5], ["Pt", "2h", 0.5, 0.5, 0.1676]], "relaxed_in": "r²SCAN", "starting_structure": "a calculated one from the Alexandria database"}, "values": {"is_altermagnet": false, "largest_spin_moment_within_a_sphere_μB": 3.37}, "ground_state": {"method": "r²SCAN", "program": "dft", "energy_above_hull_meV_per_atom": 1, "magnetic_order": "antiferromagnetic"}, "notes_on_the_results": {"notes": ["In the calculated order, spins are opposed in all of the Fe1–Fe1 pairs at 2.78 Å and in all of the Fe2–Fe2 pairs at 2.78 Å. An element's sites are numbered as they come in the structure. The real crystal's pattern can be another.", "It isn't an altermagnet, since a translation takes one spin's atoms to the other's, which makes the two spins' bands the same at every k-point. None of the orders that were searched is one."]}}